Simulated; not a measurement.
{"formula": "PdBrCl", "space_group": "P2_1/c", "property": "band gap", "method": {"name": "HSE06, without phonons or spin–orbit coupling, but for the values that name the coupling", "program": "dft", "known_error": "We have no test on such crystals, and in our tests on nine compounds of Pd, Pt or Ir without moments, none an oxide, fluoride or chloride, HSE06 missed the measured gap by 0.3 eV on average, either way."}, "notes": ["HSE06's band edges were sought on its k-mesh, at points where the ground state's bands lie at or near their edges, and where its own levels pointed to a narrower gap. So a place that symmetry doesn't fix is usually taken from those bands, and is only rough.", "Coordinates of k are in the reciprocal axes of the conventional cell."], "caution": "The crystal's structure or ground state is in some doubt; see the notes after the results.", "structure": {"cell": {"a": 5.945, "b": 7.991, "c": 6.322, "beta": 103.33}, "sites": [["Pd", "4e", 0.248, 0.1304, -0.0008], ["Br", "4e", 0.0143, 0.5779, 0.2617], ["Cl", "4e", 0.4679, 0.178, 0.7426]], "relaxed_in": "r²SCAN+rVV10", "starting_structure": "a calculated one, made by putting other elements into a structure from the Materials Project or the Crystallography Open Database and relaxing it with the learned potential PET-OMat"}, "values": {"band_gap_eV": 2.25, "gap_type": "indirect", "valence_top_at": "near k = (0.12, 0, 0.1)", "conduction_bottom_at": "near k = (0.04, 0.07, −0.48)", "least_direct_gap_eV": 2.34, "least_direct_gap_at": "near k = (0.24, 0, 0.13)", "band_gap_with_spin_orbit_eV": 2.23}, "ground_state": {"method": "r²SCAN+rVV10", "program": "dft", "energy_above_hull_meV_per_atom": 13, "band_gap_eV": 1.16, "magnetic_order": "none"}, "notes_on_the_results": {"notes": ["The gap with spin–orbit coupling is HSE06's, less the 0.02 eV that the coupling takes from the gap in r²SCAN on this structure.", "The remaining notes are on the crystal's structure and ground state.", "The crystal's relaxation moved far from the starting structure."]}, "run_times": {"this_property": ["HSE06 single point with band energies (12 atoms, 60 k-points, bands at 12 k-points): 46 s on 16 vCPUs (Intel Xeon).", "r²SCAN single point, 2 runs (12 atoms): 4 s (36 k-points) and 24 s (144 k-points) on 4 vCPUs.", "r²SCAN single point with band energies, 3 runs (12 atoms, 36 k-points): from 6 s (bands at 55 k-points) to 15 s (bands at 85 k-points) on 16 vCPUs, summing to 30 s.", "r²SCAN single point with band energies, 3 runs (12 atoms, 36 k-points): from 13 s (bands at 30 k-points) to 13 s (bands at 25 k-points) on 4 vCPUs (Intel Xeon), summing to 39 s.", "r²SCAN+SOC single point with band energies (12 atoms, 36 k-points, with a search for the band edges over many further k-points): 7 s on 16 vCPUs (AMD EPYC).", "Together these used 27 vCPU-minutes.", "Of these, the runs added for a study of the band edges with spin–orbit coupling (methods run: r²SCAN, r²SCAN+SOC) used 14 vCPU-minutes.", "A calculation may also rest on runs that weren't added for it."]}}